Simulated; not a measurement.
{"what": "The passage of one H₂ molecule from the gas through monolayer 1H-MoS₂ with no defect.", "series": ["Gases through monolayer 1H-MoS₂ with no defect (the gas changes)", "H₂ through openings in monolayer 1H-MoS₂ (the opening changes)", "H₂ through sheets with no defect (the sheet changes)"], "method": "Plane-wave PAW DFT in VASP 6.6.1, with Gaussian smearing of 0.01 eV, and a correction of the energy for the cell's dipole. Structures, and every value that names no other method, are from r²SCAN+rVV10 on Γ alone, at its own lattice constant. Structures, paths and vibrations are on quicker settings (450 eV, coarser grids and softer datasets), and the values under energies are single points at 500 eV. At each minimum and top the next lower total moment was tried too. So was the next higher, if the free guest and the empty sheet have that much, if moments were opposed, or if the gap for turning a spin was under 1.2 eV. Where a low-lying state had two or more unpaired electrons on separate atoms, one start with those opposed was tried as well. The values of HSE06+D3(BJ), rev-vdW-DF2, RPBE+D3(0) are single points at those structures, from r²SCAN+rVV10's lowest spin state and any of another total within 0.4 eV, and not their own minima or saddles. D3 is added by the library dftd3, with no three-body term. Each value under energies includes the change that r²SCAN+rVV10 gave on a shifted 2×2 k-mesh. The periodic cell is neutral, with one guest, and the sheet free-standing, with no substrate or field. Spin is collinear, with no spin–orbit coupling. Energies are static, with no zero-point or thermal terms, except where they say so.", "search": "The learned potential PET-MAD-S 1.6 proposed the structures. It relaxed the gas from 36 random places and turns within the sheet, each at a fixed height and within 2.0 Å of the cell's middle, and from ten above it. From 1 of the lowest of those in which the gas and the sheet stayed whole, it pulled the gas out to both sides, which gave 1 whole way through. r²SCAN+rVV10 followed the lowest from end to end, by our own optimiser: each image was relaxed across the path, with a spring to its proposed place, and the saddles of any highest humps were then converged with no spring. A saddle's order was tested only in the gas's own vibrations. Minima were relaxed in r²SCAN+rVV10 with every atom free and the cell fixed. No way was tried on which the gas comes out in pieces or changes atoms with the sheet, and reactions weren't searched for, so a lower route or minimum may exist.", "lab_check": "This kind missed four of its five marks against measurements, in r²SCAN+rVV10, one of them only for want of two rates. The barriers out of bilayer silica's cage for Ar, Kr and Xe are 1% under, 11% over and 22% over those that we infer from release temperatures on Ru (Zhong et al., Adv. Funct. Mater. 29, 1806583), so their rise from Ar to Xe is 57% too steep. Ten wells on graphene are 19% deeper in all than values scaled from graphite's, and neon's twice as deep. Three wells' heights are within 4%. Of twelve measured limits on rates through perfect sheets, ten are met, and for two we have no rate. We found no measured barrier for a known vacancy, boundary or hole, so those are unchecked.", "known_errors": "The search can miss a lower path or minimum. Eight random cases were searched again, harder and from another seed: seven gave the same within 2 meV, and one a top 16% higher. In cells 1.8 times as large, three cases on graphene and h-BN had tops and wells within 7%. The other functionals are at the main one's lattice constant, so part of their spread is strain. In graphene and h-BN, RPBE gains about 0.8 eV for each Å by which the sheet's bonds lengthen in all, which can be most of a low barrier, and rev-vdW-DF2 a third of that. On the chalcogenides that turns the relaxations' noise into up to 0.01 eV, or all of helium's well. ", "definitions": "Energies count from the free, relaxed gas and the empty sheet, unless they say otherwise. The path runs from above the sheet to below it. A height is that of the gas's centre of mass over the sheet's middle plane, as that lies about the opening. A well is a minimum in which the gas is whole, and none of its atoms lies within 1.2 times their covalent radii's sum of one of the sheet's. A minimum that fails that test counts as bonded, but for a noble gas's. The energy that is simply called the well's is that of the lowest before the path's first hump, or where the faces are alike, of any deeper one after its last, whose mirror image would come first. One within the opening is any between the first and last humps, and can lie outside the sheet. The contacts are the shortest, and the tightest for the atoms' covalent radii, and needn't be whole shells. An element's widening is the mean move, away from the gas and within the sheet's plane, of its atom that is nearest to the gas and any up to 0.3 Å further. A tilt is the angle of the molecule's axis from the upward normal.", "empty_sheet": {"cell": "Mo27S54", "lattice_constant_A": 3.176, "faces_are_alike": true, "widest_straight_channel_radius_to_the_nuclei_A": 1.83, "cell_moment_muB": 0, "gap_between_the_cells_levels_at_Γ_eV": {"r²SCAN+rVV10": 1.78, "HSE06+D3(BJ)": 2.17}}, "free_gas": {"bonds_A": ["H–H 0.742"], "moment_muB": 0}, "outcome": "In r²SCAN+rVV10 the cell's moment at the top isn't that of the empty sheet and the free gas, so the top and any rate assume that the spin changes freely on the way. The gas bonds to the opening on its way, so it may stay there, and block it or react further, instead of passing. On the way one of the gas's own bonds stretches to 4.3 Å, and then forms again. The search met a minimum in which the gas has broken, 2.86 eV over the free gas in r²SCAN+rVV10, which includes any change in the sheet's own form.", "energies": {"top_over_the_free_gas_eV": {"r²SCAN+rVV10": 4.31, "HSE06+D3(BJ)": 4.06, "rev-vdW-DF2": 4.36, "RPBE+D3(0)": 4.34}, "well_over_the_free_gas_eV": {"r²SCAN+rVV10": -0.034, "HSE06+D3(BJ)": -0.071, "rev-vdW-DF2": -0.047, "RPBE+D3(0)": -0.057}, "bonded_minimum_over_the_free_gas_eV": {"r²SCAN+rVV10": 2.86, "HSE06+D3(BJ)": 2.71, "rev-vdW-DF2": 2.85, "RPBE+D3(0)": 2.83}, "top_over_the_well_eV": {"r²SCAN+rVV10": 4.35, "HSE06+D3(BJ)": 4.13, "rev-vdW-DF2": 4.41, "RPBE+D3(0)": 4.39}}, "agreement": {"top_over_the_free_gas": "The 4 functionals span 0.30 eV (7% of r²SCAN+rVV10's value), and agree on the sign.", "well_over_the_free_gas": "The 4 functionals span 0.037 eV (109% of r²SCAN+rVV10's value), and agree on the sign."}, "the_gas's_vibrations_per_cm": {"about": "Harmonic, with the sheet held still, and negative where imaginary. Those under about 100 are within the noise.", "free": [4417], "at_the_top": [700, 936, 1026, 1116, 1267], "along_the_path": -223}, "what_zero_point_energy_would_add_to_the_top_eV": 0.039, "well_before_the_top": {"height_A": 4.67, "tilt_degrees": 87, "own_bonds_A": ["H–H 0.743"], "closest_contacts_A": ["H to S 3.40", "H to S 3.54", "H to S 3.58", "H to S 3.71", "H to S 3.74", "H to S 3.79"], "bader_charge_e": 0.0, "largest_move_of_a_sheet_atom_A": 0.0, "cell_moment_muB": 0, "gap_between_the_cells_levels_at_Γ_eV": {"r²SCAN+rVV10": 1.78, "HSE06+D3(BJ)": 2.17}}, "bonded_minimum": {"own_bonds_A": ["H–H broken"], "closest_contacts_A": ["H to S 1.37", "H to S 1.40"], "bader_charge_e": -0.01, "largest_move_of_a_sheet_atom_A": 0.36, "cell_moment_muB": 0, "gap_between_the_cells_levels_at_Γ_eV": {"r²SCAN+rVV10": 0.75, "HSE06+D3(BJ)": 1.19}}, "top_of_the_path": {"height_A": -0.01, "tilt_degrees": 42, "own_bonds_A": ["H–H 1.015"], "closest_contacts_A": ["H to Mo 1.84", "H to Mo 1.85", "H to Mo 1.91", "H to Mo 1.91"], "bader_charge_e": -0.09, "widening_A": {"Mo": 0.18}, "largest_move_of_a_sheet_atom_A": 0.19, "cell_moment_muB": {"r²SCAN+rVV10": 2.0, "HSE06+D3(BJ)": 2.0, "rev-vdW-DF2": 2.0, "RPBE+D3(0)": 2.0}, "gap_between_the_cells_levels_at_Γ_eV": {"r²SCAN+rVV10": 0.82, "HSE06+D3(BJ)": 1.42}, "energy_of_deforming_the_sheet_alone_eV": 1.04}, "path": {"about": "In r²SCAN+rVV10 on the quicker settings and the coarser mesh, with the smearing's entropy. Here energies count from the first image, in which the gas is already near the sheet, at about -0.03 eV from the free gas. The images include the saddles that were climbed. The others are only roughly relaxed, on springs, and can lie a few per cent over those. Of two humps that mirror each other only one was climbed. ", "images_height_A": [4.78, 3.97, 3.46, 2.8, 2.79, 2.7, 2.35, 2.08, 1.5, 1.31, 0.92, 0.48, -0.01, -0.88, -1.4, -1.71, -2.16, -2.49, -2.9, -2.83, -3.09, -3.93, -4.78], "images_eV": [0.0, 0.06, 0.34, 3.15, 3.71, 3.0, 3.68, 4.41, 3.58, 3.23, 3.24, 4.3, 4.31, 3.3, 3.48, 3.93, 3.98, 3.6, 3.37, 3.35, 0.67, 0.07, 0.0], "images_tilt_degrees": [83, 84, 90, 90, 90, 87, 74, 60, 37, 36, 33, 19, 42, 31, 29, 45, 65, 80, 89, 90, 89, 85, 83], "images_cell_moment_muB": [0.0, 0.0, 0.0, 0.0, 0.0, 0.0, 0.0, 0.0, 0.0, 0.0, 0.0, 0.0, 2.0, 0.0, 0.0, 0.0, 0.0, 0.0, 0.0, 0.0, 0.0, 0.0, 0.0], "saddles": [{"height_A": -0.01, "eV": 4.31}]}, "structures": {"about": "Cartesian positions in Å, from r²SCAN+rVV10, of the guest and then of 24 of the sheet's atoms about its way.", "cell": [[14.29, 8.25, 0.0], [-14.29, 8.25, 0.0], [0.0, 0.0, 17.0]], "empty": ["Mo 3.17 1.83 0.00", "S -3.18 3.67 1.56", "S -3.18 3.67 -1.56", "Mo 0.00 1.83 0.00", "S 1.59 0.92 1.56", "S 1.59 0.92 -1.56", "Mo -1.59 4.58 0.00", "S 0.00 3.67 1.56", "S 0.00 3.67 -1.56", "Mo 0.00 -3.67 0.00", "Mo -1.59 -0.92 0.00", "S 0.00 -1.83 1.56", "S 0.00 -1.83 -1.56", "Mo 1.59 -0.92 0.00", "S 3.18 -1.83 1.56", "S 3.18 -1.83 -1.56", "Mo -4.76 -0.92 0.00", "S -3.18 -1.83 1.56", "S -3.18 -1.83 -1.56", "S -4.76 0.92 1.56", "S -4.76 0.92 -1.56", "Mo -3.18 1.83 0.00", "S -1.59 0.92 1.56", "S -1.59 0.92 -1.56"], "well_before_the_top": ["H 0.39 1.66 4.65", "H -0.30 1.95 4.69", "Mo 3.18 1.83 0.00", "S -3.17 3.67 1.56", "S -3.18 3.67 -1.56", "Mo 0.00 1.83 0.00", "S 1.59 0.92 1.56", "S 1.59 0.92 -1.56", "Mo -1.59 4.58 0.00", "S 0.00 3.67 1.56", "S 0.00 3.67 -1.56", "Mo 0.00 -3.67 0.00", "Mo -1.59 -0.92 0.00", "S 0.00 -1.83 1.56", "S 0.00 -1.83 -1.56", "Mo 1.59 -0.92 0.00", "S 3.18 -1.83 1.56", "S 3.18 -1.83 -1.56", "Mo -4.76 -0.92 0.00", "S -3.18 -1.83 1.56", "S -3.17 -1.83 -1.56", "S -4.76 0.92 1.56", "S -4.76 0.92 -1.56", "Mo -3.18 1.83 0.00", "S -1.59 0.92 1.56", "S -1.59 0.92 -1.56"], "bonded_minimum": ["H -1.68 1.10 2.80", "H 1.13 -2.49 2.72", "Mo 3.18 1.83 0.01", "S -3.18 3.68 1.55", "S -3.19 3.69 -1.58", "Mo 0.02 1.85 0.00", "S 1.60 0.94 1.59", "S 1.59 0.88 -1.52", "Mo -1.59 4.59 -0.01", "S 0.00 3.68 1.55", "S 0.01 3.67 -1.57", "Mo 0.02 -3.66 0.10", "Mo -1.63 -0.92 -0.11", "S 0.17 -1.94 1.86", "S 0.01 -1.86 -1.50", "Mo 1.58 -0.94 0.09", "S 3.22 -1.84 1.59", "S 3.15 -1.83 -1.52", "Mo -4.78 -0.92 -0.04", "S -3.17 -1.83 1.50", "S -3.20 -1.86 -1.62", "S -4.78 0.91 1.53", "S -4.78 0.93 -1.59", "Mo -3.20 1.86 -0.02", "S -1.59 0.88 1.45", "S -1.59 0.96 -1.58"], "top_of_the_path": ["H -0.36 0.18 0.37", "H -0.03 -0.41 -0.38", "Mo 3.19 1.84 0.00", "S -3.17 3.69 1.56", "S -3.18 3.68 -1.56", "Mo -0.01 2.02 0.00", "S 1.58 0.92 1.54", "S 1.59 0.91 -1.54", "Mo -1.58 4.62 0.00", "S 0.00 3.76 1.60", "S 0.00 3.76 -1.61", "Mo 0.00 -3.70 0.00", "Mo -1.73 -1.00 0.00", "S 0.00 -1.89 1.57", "S 0.01 -1.88 -1.57", "Mo 1.75 -1.02 0.00", "S 3.25 -1.88 1.61", "S 3.26 -1.88 -1.60", "Mo -4.78 -0.93 0.00", "S -3.24 -1.87 1.60", "S -3.24 -1.87 -1.60", "S -4.77 0.91 1.56", "S -4.77 0.91 -1.55", "Mo -3.20 1.85 0.00", "S -1.62 0.95 1.57", "S -1.63 0.95 -1.57"]}, "run_times": ["r²SCAN+rVV10 relaxations of the perfect sheet's unit in VASP, at eight lattice constants (3 atoms): 1,317 s on 8 vCPUs (AMD EPYC).", "r²SCAN+rVV10 relaxation in VASP, with any trials of other spin states, 5 runs (81 to 83 atoms): 209 to 1,182 s each on 32 vCPUs (AMD EPYC).", "r²SCAN+rVV10 relaxation in VASP, with any trials of other spin states (2 atoms): 126 s on 8 vCPUs (AMD EPYC).", "a search for resting places and paths, by the learned potential PET-MAD-S 1.6 (83 atoms): 808 s on 8 vCPUs (AMD EPYC).", "r²SCAN+rVV10 relaxation of one image across its path, in VASP, 24 runs (83 atoms): 267 to 5,734 s each on 16 vCPUs (AMD EPYC, Intel Xeon).", "r²SCAN+rVV10 search for a saddle in VASP, with the guest's vibrations and any trials of other spin states there (83 atoms): 7,418 s on 32 vCPUs (AMD EPYC).", "r²SCAN+rVV10 search for a saddle in VASP, which didn't settle (83 atoms): 9,444 s on 32 vCPUs (Intel Xeon).", "single points in VASP, with any trials of other spin states, by r²SCAN+rVV10, rev-vdW-DF2, RPBE+D3(0), 4 runs (81 to 83 atoms): 3,382 to 13,932 s each on 16 vCPUs (AMD EPYC, Intel Xeon).", "single points in VASP, with any trials of other spin states, by r²SCAN+rVV10, HSE06+D3(BJ), 4 runs (81 to 83 atoms): 1,816 to 12,096 s each on 32 vCPUs (AMD EPYC, Intel Xeon).", "single points in VASP, with any trials of other spin states, by r²SCAN+rVV10 (81 atoms): 849 s on 16 vCPUs (AMD EPYC).", "the guest's vibrations by finite differences, in r²SCAN+rVV10, in VASP (2 atoms): 444 s on 8 vCPUs (Intel Xeon).", "single points in VASP, with any trials of other spin states, by r²SCAN+rVV10, rev-vdW-DF2, RPBE+D3(0) (2 atoms): 222 s on 8 vCPUs (AMD EPYC).", "single points in VASP, with any trials of other spin states, by r²SCAN+rVV10, HSE06+D3(BJ) (2 atoms): 171 s on 8 vCPUs (AMD EPYC).", "single points in VASP, with any trials of other spin states, by r²SCAN+rVV10 (2 atoms): 59 s on 8 vCPUs (Intel Xeon)."]}